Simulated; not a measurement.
{"formula": "BaSr5Mg4", "space_group": "P4/mmm", "property": "magnetic ground state among collinear orders", "method": {"name": "r²SCAN", "program": "dft", "known_error": "On metals with no moment on V to Ni or in an f shell in our tests, it told rightly whether a magnet has a net moment or is an antiferromagnet in 4 of 7, gave moments to 7 of 18 that have no magnetic order, and made weak magnets' moments several times too large. Its competing phases and elements may have used any of our builds. Put on one zero, their energies agreed within 0.13 meV per atom in nine of ten, but about one magnetic run in fifty ended in another state."}, "notes": ["The moments are spins alone, and a site's is that within a sphere whose radius is about 0.4 of its atom's shortest bond.", "A label such as Mg1 counts that element's sites, in the structure's order.", "The polarisation is averaged over about 0.1 eV."], "caution": "Some of these results are doubtful; see the notes after them.", "structure": {"cell": {"a": 4.218, "c": 23.566}, "sites": [["Ba", "1a", 0, 0, 0], ["Sr", "1d", 0.5, 0.5, 0.5], ["Sr", "2h", 0.5, 0.5, 0.1459], ["Sr", "2h", 0.5, 0.5, 0.323], ["Mg", "2g", 0, 0, 0.2352], ["Mg", "2g", 0, 0, 0.412]], "relaxed_in": "r²SCAN", "starting_structure": "a calculated one from the Alexandria database"}, "values": {"magnetic_order": "ferrimagnetic", "kind_of_order_is_decided_in_this_method": false, "net_moment_μB_per_formula_unit": 0.14, "magnetisation_T": 0.004, "site_moments_μB": {"Ba": 0.07, "Mg1": -0.04}, "spin_polarisation_at_fermi_level_percent": 4, "list_of_orders": [{"order": "weak moments", "energy_meV_per_magnetic_atom": 0}, {"order": "no moments", "energy_meV_per_magnetic_atom": 13.3}]}, "ground_state": {"method": "r²SCAN", "program": "dft", "energy_above_hull_meV_per_atom": 40}, "notes_on_the_results": {"notes": ["By their coarse meshes of k-points, the list's energies can be several meV off.", "The magnetic order is undecided, since a rougher run with opposed spins, which are slight within the atomic spheres, ended near or below parallel spins and wasn't followed up. The values are for the lowest of the other states. Spins are parallel out to 4.22 Å, and opposed in all of the Ba–Mg1 pairs at 5.54 Å and in none of the Ba–Ba pairs at 5.97 Å. DFT often gives a metal weak moments that the real one lacks, so this one's may not be real.", "No state is clearly lower than this one, of those found from five collinear starts. The list's distances and energies, per magnetic atom, are from rougher runs with fewer k-points, on the structure relaxed from parallel spins. With the two compared states relaxed and with the full k-points, the best other state whose large spins aren't parallel, which has no moments, lies 7.3 meV per magnetic atom higher. One rougher run, whose opposed spins are slight within the atomic spheres, ended 2.2 meV per magnetic atom above parallel spins, and isn't counted among the other states. So parallel spins may lead by less or not at all. The atoms that count as magnetic here are all of the Ba and half of the Mg."]}}